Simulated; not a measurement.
{"formula": "Fe2AlB2", "space_group": "Cmmm", "property": "lattice thermal conductivity", "of": {"temperature_K": 300}, "method": {"name": "the phonons' Boltzmann equation with three-phonon, four-phonon and isotope scattering but none by electrons or spins, and wave-like tunnelling between branches, on forces from r²SCAN", "program": "The DFT code, phono3py 4.13 and FourPhonon 1.3, with our own scripts for the force constants", "known_error": "In our test on six metals, against the lattice's part in published calculations that have the electrons' scattering, three came within 15% and three were about 2 to 4 times too high, and four carbides and nitrides that we checked for their high values were 4 to 9 times too high."}, "notes": ["The crystal is taken as perfectly ordered, and any mixing of its elements on one kind of site, as in a solid solution, would usually lower the conductivity, and greatly if their masses differ widely.", "The conductivity is a mean over directions, for the perfect lattice as it is at 0 K, whether or not that survives to this temperature.", "The force constants were fitted to the forces in 138 randomly displaced supercells, without the long-range forces of Born charges, which need a gap.", "The forces are those of its ferromagnetic order at 0 K. Heat that the spins carry is left out, and so is their scattering of phonons.", "In r²SCAN the crystal has no gap, or one of under 0.1 eV. Heat that electrons carry, which is most of a good metal's, is left out, and so is their scattering of phonons. In our test, InAs, InSb and black phosphorus, whose calculated gaps are under 0.1 eV, came within 13% of their measured conductivities. Cu, TiC and θ-TaN came within 15% of the lattice's part in published calculations that have that scattering, but W was 4 times as high. Al was about 2 to 3.5 times as high as published even without it.", "The strongest bonds set the cubic forces' share, which says little of a loosely held atom.", "The carriers' medians are weighted by the heat that each mode carries, and that of the free path needn't be the product of the other two. These medians follow whichever modes still carry the heat, so more scattering can raise them.", "Branches are counted from the lowest at each wavevector.", "The phonons' mesh has 2,550 wavevectors, and a listed mode's share of the heat is that of all its equivalent wavevectors together. The modes nearest Γ also stand for the longer waves that the mesh misses, so their shares, and those of the lowest frequencies, depend on the mesh.", "The grains' walls are taken to scatter every phonon.", "The heat capacity and the diffusivity too are the vibrations' alone.", "The supercells' electrons are smeared by 0.2 eV, which weakens any anomaly that comes from the Fermi surface.", "Wavevectors q are in the reciprocal axes of the conventional cell.", "The remaining notes are on the crystal's structure and ground state.", "r²SCAN can give a metal moments that are too large, or that the real one lacks, and can choose the wrong order."], "structure": {"cell": {"a": 2.89, "b": 10.94, "c": 2.864}, "sites": [["Fe", "4i", 0, 0.1472, 0], ["Al", "2c", 0.5, 0, 0.5], ["B", "4j", 0, 0.2943, 0.5]], "relaxed_in": "r²SCAN", "starting_structure": "a measured one from the Crystallography Open Database"}, "values": {"conductivity_W_per_m_K": 45, "conductivity_by_axis_W_per_m_K": {"a": 55, "b": 29, "c": 50}, "isotopically_pure_conductivity_W_per_m_K": 47, "conductivity_in_100_nm_grains_W_per_m_K": 26, "lattice_thermal_diffusivity_mm2_per_s": 14, "isochoric_heat_capacity_MJ_per_m3_K": 3.3, "heat_carriers": {"median_free_path_nm": 65, "median_speed_km_per_s": 4.1, "median_lifetime_ps": 15, "percent_of_heat_capacity_that_carries_half_the_heat": 2.9}, "frequency_below_which_heat_is_carried_cm-1": {"50%": 163, "90%": 255}, "percent_of_heat_by_frequency_cm-1": {"0 to 50": 4, "50 to 100": 18, "100 to 150": 20, "150 to 200": 28, "200 to 250": 18, "250 to 300": 7, "over 300": 4}, "percent_of_heat_by_branch": {"1": 23, "2": 28, "3": 33, "4": 5, "5": 4, "6": 2, "7 to 15": 5}, "modes_that_carry_the_most_heat": [{"branch": 3, "at": "q = (0, 1/5, 0)", "equivalent_wavevectors": 2, "frequency_cm-1": 51, "speed_km_per_s": 8.3, "lifetime_ps": 170, "percent_of_heat": 3.0}, {"branch": 3, "at": "q = (1/15, 0, 0)", "equivalent_wavevectors": 2, "frequency_cm-1": 66, "speed_km_per_s": 8.3, "lifetime_ps": 70, "percent_of_heat": 1.7}, {"branch": 1, "at": "q = (1/15, 1/5, 0)", "equivalent_wavevectors": 4, "frequency_cm-1": 49, "speed_km_per_s": 5.0, "lifetime_ps": 86, "percent_of_heat": 1.2}, {"branch": 3, "at": "q = (0, 0, 1/17)", "equivalent_wavevectors": 2, "frequency_cm-1": 55, "speed_km_per_s": 8.0, "lifetime_ps": 46, "percent_of_heat": 0.9}, {"branch": 3, "at": "q = (2/15, 1/5, 1/17)", "equivalent_wavevectors": 8, "frequency_cm-1": 144, "speed_km_per_s": 6.9, "lifetime_ps": 24, "percent_of_heat": 0.9}, {"branch": 3, "at": "q = (1/15, 1/5, 0)", "equivalent_wavevectors": 4, "frequency_cm-1": 82, "speed_km_per_s": 8.0, "lifetime_ps": 25, "percent_of_heat": 0.9}, {"branch": 3, "at": "q = (1/15, 1/5, 1/17)", "equivalent_wavevectors": 8, "frequency_cm-1": 100, "speed_km_per_s": 7.8, "lifetime_ps": 15, "percent_of_heat": 0.9}, {"branch": 3, "at": "q = (0, 1/5, 1/17)", "equivalent_wavevectors": 4, "frequency_cm-1": 74, "speed_km_per_s": 7.8, "lifetime_ps": 28, "percent_of_heat": 0.9}], "heat_capacity_weighted_anharmonic_linewidth_percent_of_frequency": 0.51, "cubic_forces_at_classical_thermal_displacements_percent_of_harmonic": 13, "four_phonon_percent_of_heat_carrying_phonons_scattering": 4, "tunnelling_percent_of_conductivity": 0}, "ground_state": {"method": "r²SCAN", "program": "dft", "energy_above_hull_meV_per_atom": 0, "magnetic_order": "ferromagnetic"}, "notes_on_the_results": {"notes": ["The conductivity would be 6% higher without four-phonon scattering, and 4% lower in the relaxation-time approximation.", "Our own correction for the longest sound waves, which phono3py's mesh samples poorly, gives 6% of the conductivity.", "A separate calculation of its harmonic spectrum, by frozen waves, found no imaginary mode at its own wavevectors."]}, "run_times": {"this_property": ["Drawing of randomly displaced supercells: 1 s on 4 vCPUs (Intel Xeon).", "r²SCAN single point, 142 runs (spin-polarised): from 19 s (20 atoms, 80 k-points) to 3.5 min (30 atoms, 180 k-points) on 16 vCPUs, summing to 2.2 h.", "phono3py and FourPhonon, phonon Boltzmann transport with three-phonon scattering and randomly sampled four-phonon processes, after a fit of force constants to given forces (5 atoms, 2,550 three-phonon q-points): 4.8 min on 16 vCPUs (AMD EPYC).", "Together these used 37 vCPU-hours."]}}